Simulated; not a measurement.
{"fragment": "Al(CH3CH(CH2)CH3)3", "formula": "AlC12H27", "covered_by": "(Cp)*, 5 in the cell, or 2.7 a nm²", "abbreviations": {"CH3CH(CH2)CH3": "isobutyl, C4H9", "Cp": "cyclopentadienyl, C5H5"}, "face": "θ-CuAl₂(001)", "about": "Part of a network of reactions for the thermal atomic layer deposition of CuAl2 on itself. The slab was cut from the crystal at rev-vdW-DF2's lattice (a = 6.044, c = 4.870 Å), and is 7.1 Å thick, with its lowest 55% of atoms held and Al outermost. In rev-vdW-DF2 it had the lowest surface energy of 29 endings of 9 low-index faces that aren't polar, each in its smallest cell, at chemical potentials midway between those of the film's equilibria with its two neighbouring solids. In rev-vdW-DF2's tests of this slab with Cl, CO and an adatom, a finer k-mesh than the energies' moved an energy of adsorption by up to 0.07 eV (5.8%), a wider cell (where the site was the same) by 0.02 eV (1.8%), and more held layers by 0.10 eV (8.0%), where the percentages are of those energies' mean size. The film is taken to be this form of the crystal, though it may grow in another, or be amorphous.", "method": "Plane-wave PAW DFT in our DFT code. rev-vdW-DF2 made the structures and vibrations, from starts that learned potentials proposed, and r²SCAN+rVV10, optB88-vdW and RPBE are single points on those structures. optB88-vdW is close kin to rev-vdW-DF2, so their agreement shows little. RPBE has no dispersion, so it binds large fragments too weakly, to the slab and to each other. A star marks what is adsorbed. Energies are electronic, with no zero-point energy unless they say so. PET-MAD ran with D3 dispersion. The slab is Al80Cu30, with its lowest 60 atoms held, in a cell of 1.83 nm² by 30 Å, with a dipole correction. Its k-mesh is 2×2 shifted for structures and 3×3 for energies, which are extrapolated from a Gaussian smearing of 0.2 eV. Each energy had a search for lower electronic states. rev-vdW-DF2's also tested for a magnet, and the other methods have spin only where it found one. In a bond or a structure the slab's atoms are marked (s) and the layer's (l), and z is from the slab's highest atom under the layer alone. Atoms count as bonded within 1.22 times the sum of their covalent radii plus 0.1 Å, and hollows of different stacking aren't told apart. Wavenumbers are with the slab held still, so by the reduced mass the stretch of a bond to one of its atoms is too low, by up to about half where that atom is much the lighter. The layer is held still too, so the stretch of a heavy atom's bond to one of its light atoms can be several times too low. The layer's copies are spectators, and whatever the equation names is added to them. Every structure has that same count, which stay whole on the slab but are arranged anew, and its energy is taken against the layer alone, as its own search arranged it, which needn't be the lowest way. What is added can squeeze the spectators into the rest of a small cell, which can cost more than on a wide face at this coverage. Only a metal atom that is added, bare or in a complex, may bond to spectators, and not if one of its ligands is their like. Any other bond to one counts as another species, and so as another step. Whether such a layer would form, or last at a process's temperature, isn't tested here.", "the_layer_alone_in_rev-vdW-DF2": {"copies_by_their_bonds": {"C to 1 Al (×3)": 4, "C to 1 Al (×2)": 1}}, "known_errors": ["Against 9 binding energies of H, O and small molecules on Ru, Rh and Ir, derived from measurements, the mean absolute error was 0.33 eV (29% of the mean size) in rev-vdW-DF2, 0.49 (43%) in r²SCAN+rVV10, 0.33 (29%) in optB88-vdW and 0.29 (25%) in RPBE. In rev-vdW-DF2, all of them were too strong. RPBE's error is mostly that of NH₃ and two alkanes, which it binds too weakly or not at all. In rev-vdW-DF2, 7 differences between them of over 0.2 eV (0.61 on average) were 25% off, and 100% had the right sign. So rev-vdW-DF2 missed our pass mark (0.2 eV and 25%, with differences under 50% off and 85% right in sign). Trends between faces are barely tested. No measured case had a halogen, a precursor or a large ligand, or was on Mo or a compound.", "In all 26 whole reactions that were checked against tabulated enthalpies (of metal halides, carbonyls and RuO₄), all four methods put the way from the gaseous precursor to the film too far uphill, by a mean 1.6 to 1.9 eV a molecule (47% to 57% of the mean size). Their spread doesn't show this error, and how it's shared among the steps is unknown.", "That check is of clean faces. Among spectators only two values were checked, water's binding among O on Ru and CO's barrier to burning among O on Rh (with 0.44 of a layer, against the measured 0.5), and the mean absolute error was 0.18 eV (20% of the mean size) in rev-vdW-DF2, 0.33 (37%) in r²SCAN+rVV10, 0.18 (21%) in optB88-vdW and 0.27 (30%) in RPBE. These are too few for a pass.", "A lower arrangement may exist. A fragment that is no step's reactant has seldom had such a start.", "Of 161 random states and tops on covered faces, a search twice as long from another seed found one lower by over 0.1 eV for 29 (18%), by 1.12 eV at most, and only a higher one for 25. It found one for 1 of the 2 that had none.", "In 14 random cases with no spin in the narrower cells, VASP's r²SCAN+rVV10 gave the saddles' heights over their two ends within 0.008 eV of this program's on average (1.0% of their mean size), and 0.04 eV at worst."], "search": "The learned potential PET-MAD relaxed 112 starts, and then 96 changes to the lowest. The starts brought the free molecule down onto the layer or into a hole in it, or took its poses from the clean face, so a lower form may lie behind a barrier. Some were set aside, as a spectator rose out of contact with the slab (7 starts); one of the slab's atoms left its site (3 starts); it broke up (3 starts); a spectator broke up (2 starts). Another learned potential relaxed the lowest again. DFT relaxed 4 of the proposed structures.", "reaction": "Al(CH3CH(CH2)CH3)3(g) → Al(CH3CH(CH2)CH3)3*", "its_energy_eV": {"covered": {"rev-vdW-DF2": -1.21, "r²SCAN+rVV10": -1.34, "optB88-vdW": -1.52, "RPBE": 0.55, "range": "2.07 eV, 179% of their mean size (0.31 eV without RPBE)", "signs": "differ, but only by RPBE's"}, "clean": {"rev-vdW-DF2": -1.32, "r²SCAN+rVV10": -1.38, "optB88-vdW": -1.46, "RPBE": 0.31}}, "rise_from_the_clean_face_eV": {"rev-vdW-DF2": 0.1, "r²SCAN+rVV10": 0.05, "optB88-vdW": -0.06, "RPBE": 0.24, "range": "0.30 eV, 267% of their mean size (0.16 eV without RPBE)", "signs": "differ"}, "in_rev-vdW-DF2": {"bonded": "it lies clear of the slab; Al to a spectator's C", "bonded_on_the_clean_face": "Al to 2 Al; C to 1 Al", "bonds_to_the_slab_Å": "none, and the nearest contact is 3.71 Å", "own_bonds_Å": {"Al1–C2": 2.01, "C2–C5": 1.54, "C5–C7": 1.53, "C5–C11": 1.53, "Al1–C15": 2.01, "C15–C18": 1.54, "C18–C20": 1.53, "C18–C24": 1.53, "Al1–C28": 2.01, "C28–C31": 1.54, "C31–C33": 1.53, "C31–C37": 1.53}, "bader_charge_e": -0.02, "bader_charges_e": {"Al1": 2.23, "C2": -0.65, "C5": 0.09, "C7": 0.02, "C11": 0.02, "C15": -0.64, "C18": 0.09, "C20": 0.02, "C24": 0.02, "C28": -0.64, "C31": 0.09, "C33": 0.02, "C37": 0.02}, "work_function_eV": {"the_layer_alone": 4.18, "with_it": 4.54}, "wavenumbers_cm-1": "37 45 46 55 62 71 78 83 87 93 95 106 128 134 156 194 208 217 240 242 253 259 277 285 305 345 351 373 382 392 409 422 429 549 587 599 642 653 666 806 808 812 894 895 897 926 932 935 936 938 941 994 1002 1009 1040 1056 1057 1141 1143 1146 1156 1162 1166 1191 1192 1195 1287 1294 1303 1306 1306 1310 1337 1341 1344 1360 1362 1363 1388 1393 1396 1429 1430 1430 1435 1438 1438 1447 1448 1449 1452 1453 1456 2852 2861 2867 2868 2881 2889 2896 2901 2905 2916 2917 2918 2924 2927 2929 2956 2970 2975 2977 2981 2981 2987 2989 2991 2993 3007 3023", "to_the_nearest_spectators_Å": ["Al1–C(l) 2.53", "H32–H(l) 2.12", "H6–H(l) 2.43", "H39–H(l) 2.45"], "structure_Å": "Al1 0.00 0.00 4.87; C2 1.92 -0.25 5.42; H3 1.96 -0.22 6.53; H4 2.15 -1.30 5.16; C5 3.05 0.65 4.88; H6 2.97 0.71 3.77; C7 4.44 0.06 5.18; H8 4.59 -0.04 6.26; H9 5.24 0.69 4.78; H10 4.54 -0.95 4.74; C11 2.96 2.07 5.43; H12 1.99 2.54 5.19; H13 3.05 2.07 6.53; H14 3.76 2.71 5.02; C15 -0.96 1.68 5.41; H16 -0.89 1.68 6.52; H17 -0.33 2.54 5.11; C18 -2.42 1.98 5.03; H19 -2.52 1.94 3.93; C20 -2.83 3.39 5.48; H21 -3.86 3.63 5.18; H22 -2.16 4.16 5.07; H23 -2.78 3.46 6.58; C24 -3.40 0.95 5.61; H25 -3.33 0.92 6.71; H26 -4.44 1.21 5.35; H27 -3.20 -0.06 5.23; C28 -1.09 -1.68 4.79; H29 -1.78 -1.68 5.66; H30 -1.75 -1.62 3.90; C31 -0.34 -3.03 4.79; H32 0.55 -2.96 4.15; C33 0.14 -3.39 6.20; H34 -0.72 -3.54 6.87; H35 0.77 -2.60 6.63; H36 0.73 -4.32 6.20; C37 -1.21 -4.16 4.23; H38 -0.70 -5.14 4.28; H39 -1.48 -3.97 3.18; H40 -2.15 -4.25 4.81; C(l) 0.70 -0.22 2.45; H(l) 1.25 -3.07 2.15; H(l) 3.27 2.72 2.45; H(l) -3.82 -3.25 3.01"}, "notes": ["Al(CH3CH(CH2)CH3)3* is bound differently on the clean face (Al to 2 Al; C to 1 Al), so the two faces' values are of unlike states."], "doubts": ["Some of these results are doubtful; see the notes after them."], "notes_on_the_results": {"doubts": ["In rev-vdW-DF2 1 of 4 starts of Al(CH3CH(CH2)CH3)3* on the clean face didn't stay as they were. The lowest of those became Al(CH3CH(CH2)CH3)2* + CH3CH(CH2)CH3*, 0.08 eV above the given state, which may be short-lived."]}, "run_times": ["a search for a fragment's layers with the learned potential PET-MAD (260 atoms): 10,960 s on 16 vCPUs (AMD EPYC).", "anneals by molecular dynamics, and relaxations with a learned potential, and not DFT (160 atoms): 106 s on one shared H100.", "relaxations with a learned potential, and not DFT, 2 runs (160 to 200 atoms): 2 to 3 s each on one shared H100.", "rev-vdW-DF2 relaxation of a slab in our DFT code, 8 runs (160 to 200 atoms): 203 to 785 s each on 16 vCPUs (AMD EPYC, Intel Xeon).", "rev-vdW-DF2 single point on a slab in our DFT code, with a search for lower electronic states, 4 runs (160 to 200 atoms): 45 to 363 s each on 16 vCPUs (AMD EPYC).", "a search for a fragment's poses with the learned potential PET-MAD (150 atoms): 2,524 s on 16 vCPUs (AMD EPYC).", "a search for a fragment's poses among spectators with the learned potential PET-MAD (200 atoms): 2,330 s on 16 vCPUs (AMD EPYC).", "r²SCAN+rVV10 single point on a slab in our DFT code, with a search for lower electronic states, 2 runs (160 to 200 atoms): 314 to 768 s each on 16 vCPUs (AMD EPYC, Intel Xeon).", "optB88-vdW single point on a slab in our DFT code, with a search for lower electronic states, 2 runs (160 to 200 atoms): 101 to 135 s each on 16 vCPUs (AMD EPYC).", "RPBE single point on a slab in our DFT code, with a search for lower electronic states, 2 runs (160 to 200 atoms): 105 to 199 s each on 16 vCPUs (AMD EPYC, Intel Xeon).", "rev-vdW-DF2 force constants of an adsorbate by finite differences in our DFT code, 7 runs (200 atoms): 721 to 2,949 s each on 16 vCPUs (AMD EPYC, Intel Xeon)."]}